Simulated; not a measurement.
{"formula": "BaP", "space_group": "Pbca", "property": "band gap under pressure", "method": {"name": "r²SCAN+rVV10, from cells of slightly less and more volume with the shape and atoms relaxed, at 0 K", "program": "dft", "known_error": "In our tests of r²SCAN on nine mostly stiff crystals without moments, the gap's dE/d ln V was on average 1.0 eV from the measured one and its dE/dP 7 meV per GPa, though a soft crystal's error per GPa can be many times that."}, "caution": "The crystal's structure or ground state is in some doubt; see the notes after the results.", "structure": {"cell": {"a": 6.008, "b": 8.363, "c": 10.307}, "sites": [["Ba", "8c", 0.1108, 0.1797, 0.1269], ["P", "8c", 0.1113, 0.0319, 0.4177]], "relaxed_in": "r²SCAN+rVV10", "starting_structure": "a calculated one from the Alexandria database"}, "values": {"gap_slope_with_pressure_meV_per_GPa": -50.1, "gap_slope_with_log_volume_eV": 1.93, "least_direct_gap_slope_with_log_volume_eV": 1.47, "hydrostatic_bulk_modulus_GPa": 38.5}, "ground_state": {"method": "r²SCAN+rVV10", "program": "dft", "energy_above_hull_meV_per_atom": 20, "band_gap_eV": 0.83, "magnetic_order": "none"}, "notes_on_the_results": {"notes": ["With 2% less and more volume (steps of 0.02 in ln V), and the shape and atoms relaxed, the pressure changes by +0.80 and −0.74 GPa, which is a bulk modulus of 38.5 GPa. Each 1% of volume changes a by 0.41%, b by 0.31% and c by 0.28%.", "The r²SCAN+rVV10 gap changes by −39 meV when squeezed and by +38 meV when stretched, so dE/d ln V is 1.93 eV and dE/dP is −50.1 meV per GPa.", "The least direct gap changes by −31 meV when squeezed and by +28 meV when stretched, so its dE/d ln V is 1.47 eV and its dE/dP is −38.1 meV per GPa.", "The remaining notes are on the crystal's structure and ground state.", "Another structure of this formula, one built by analogy with a form of SrP, in space group P-62m, lies 17 meV per atom below the crystal.", "At its size, the gap in r²SCAN+rVV10 is typically 20 to 40% too narrow, by our tests, and can be under half the real one."]}, "run_times": {"this_property": ["r²SCAN+rVV10 relaxation in a fixed cell, 6 runs (16 atoms, 72 k-points): from 12 s (2 steps) to 21 s (4 steps) on 16 vCPUs (AMD EPYC), summing to 1.7 min.", "r²SCAN+rVV10 single point with band energies, 3 runs (16 atoms, 54 k-points, bands at 54 k-points): 12 to 15 s each on 16 vCPUs (AMD EPYC), summing to 42 s.", "Together these used 38 vCPU-minutes."]}}